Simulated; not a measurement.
{"formula": "Ag3VO4", "space_group": "C2/c", "property": "relaxed structure and ground state", "method": {"name": "B3LYP", "program": "dft", "in_general": "The crystal is relaxed with density functional theory in a plane-wave PAW code, using B3LYP, a hybrid functional that was fitted to molecules, with a fifth of exact exchange, with spin. DFT starts from a learned potential's guess (PET-MAD or PET-OMat) where that lies near the starting structure, and from the starting structure too where the guess goes far. A few collinear magnetic orders are tried wherever a moment survives, and the relaxation keeps the starting symmetry unless such an order lowers it. All this is at 0 K, for perfectly ordered crystals, without zero-point energy, spin–orbit coupling, a Hubbard U or long-range dispersion forces. Here r²SCAN relaxes each crystal first and searches its magnetic orders. B3LYP then relaxes it again on a coarser k-mesh, and its energy is corrected to the usual mesh by the change that r²SCAN shows between the two. In HSE06, where we tested it, that leaves an error of about 2 meV per atom in an insulator, and up to 20 in a metal. Where both functionals give a crystal no moments and a gap of over 0.15 eV, and r²SCAN shows that the coarser mesh displaces its structure, that is corrected in the same way."}, "values": {"volume_Å3_per_atom": 16.34, "density_g_per_cm3": 5.57, "band_gap_eV": 2.89, "least_direct_gap_eV": 3.05, "magnetic_order": "none"}, "structure": {"cell": {"a": 11.143, "b": 5.147, "c": 10.341, "beta": 118.18}, "sites": [["Ag", "4a", 0, 0, 0], ["Ag", "8f", 0.2477, 0.4771, 0.1077], ["V", "4e", 0, 0.5642, 0.25], ["O", "8f", 0.0992, 0.3712, 0.3939], ["O", "8f", 0.1025, 0.2414, 0.703]], "relaxed_in": "B3LYP", "starting_structure": "a measured one from the Crystallography Open Database", "before_relaxation": {"space_group": "C2/c", "cell": {"a": 10.177, "b": 4.979, "c": 10.215, "beta": 115.69}, "sites": [["Ag", "4a", 0, 0, 0], ["Ag", "8f", 0.2398, 0.4592, 0.0977], ["V", "4e", 0, 0.5362, 0.25], ["O", "8f", 0.0936, 0.3343, 0.3973], ["O", "8f", 0.1185, 0.2639, 0.7107]]}}, "measured": ["Measured at 100 K: a = 10.177 Å, b = 4.979 Å, c = 10.215 Å and β = 115.69° (Cloet et al., Chemistry of Materials, 2012; COD 4001677). The relaxed volume is 12.1% larger. In the measured cell, the relaxed fractional coordinates put every atom within 0.20 Å of its measured place. One Ag atom's nearest neighbours in the measured crystal include O at 2.38 Å, and in the relaxed one those two lie 2.69 Å apart."], "notes_on_the_results": {"notes": ["Relaxed Ag₃VO₄: space group C2/c, 16 atoms in the primitive cell, 16.34 Å³ per atom, 5.57 g/cm³", "Neighbours: Ag1 has 4 O (2 at 2.23 and 2 at 2.69 Å, the nearest two 180° apart) [AgO₄ square, uneven bonds, angles 82 to 98°]. Ag2 has 4 O (2 at 2.19, 1 at 2.66 and 1 at 2.68 Å, the nearest two 169° apart) [AgO₄, with angles of 83 to 169°]. V has 4 O (2 at 1.69 and 2 at 1.75 Å) [VO₄ tetrahedron]. O1 has 1 V at 1.69 Å and 3 Ag (1 at 2.19, 1 at 2.66 and 1 at 2.69 Å). O2 has 1 V at 1.75 Å and 3 Ag (1 at 2.19, 1 at 2.23 and 1 at 2.68 Å). The shortest Ag–Ag distance is 3.25 Å and Ag–V 3.27 Å.", "Formation energy: −1.330 eV per atom, from fcc Ag (space group Fm-3m), bcc V (space group Im-3m) and O₂ molecules.", "Magnetism: no moments. No lower state with moments came from a search in r²SCAN.", "r²SCAN had relaxed the crystal to 14.45 Å³ per atom.", "Band gap (B3LYP): 2.89 eV, indirect, from a point near k = (0, 0.53, 0) to Γ. The least direct gap is 3.05 eV, at Γ. On this structure r²SCAN's gap is 1.51 eV, and its least direct gap is 1.64 eV. Here k is in the reciprocal axes of the conventional cell."]}, "run_times": {"this_calculation": ["r²SCAN single point, 4 runs (16 atoms): from 9 s (30 k-points, light settings) to 18 s (50 k-points, spin-polarised) on 4 vCPUs, summing to 54 s.", "r²SCAN single point, 2 runs (16 atoms): 9 s (192 k-points) and 9 s (160 k-points) on 16 vCPUs.", "r²SCAN relaxation (16 atoms, 50 k-points, 7 steps): 11 s on 16 vCPUs (AMD EPYC).", "B3LYP relaxation, 2 runs (16 atoms, 24 k-points): 33 s (2 steps) and 2.0 min (12 steps) on 16 vCPUs (Intel Xeon).", "r²SCAN single point with band energies (16 atoms, 50 k-points, bands at 90 k-points): 12 s on 16 vCPUs (Intel Xeon).", "r²SCAN single point with band energies (16 atoms, 50 k-points, bands at 14 k-points): 17 s on 4 vCPUs (Intel Xeon).", "B3LYP single point with band energies (16 atoms, 50 k-points, bands at 2 k-points): 52 s on 16 vCPUs (Intel Xeon).", "Together these used 71 vCPU-minutes."]}}